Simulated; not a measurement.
{"material": "amorphous Sb₃₇Ge₃₁Te₂₇Se₅", "family": "selector and phase-change alloys", "design": {"base": "Sb", "second": "Te", "second_percent": 27, "third": "Ge", "third_percent": 31, "fourth": "Se", "fourth_percent": 5}, "nominal_atomic_percent": {"Ge": 31.0, "Sb": 37.0, "Se": 5.0, "Te": 27.0}, "method": "One cell of this glass, which learned potentials quenched from the melt and DFT then relaxed. One cell's values scatter about the glass's. The melts were cooled under a load, which was chosen to bring six trial glasses near their measured densities. So fast a quench leaves more disorder than a real glass has, and the composition may really crystallise or unmix. VASP then calculated the cells in r²SCAN+rVV10 at one k-point, without spin. A cell counts as relaxed if no force is over 0.15 eV/Å. A learned potential proposes how the ions follow a strain or a field, and directions in which it slides are pinned. That can leave one cell's modulus a fifth too high. The moduli are Voigt's averages, an upper bound. Neighbours are counted within 0.4 Å of the sum of their covalent radii but not across four-membered rings, and their means are over the atoms. The mean bond length averages each kind of bond's median. The formation energy is from the elements' crystals and molecules, whose runs had their own cutoff and k-meshes, with no correction. The electrons' responses are plain r²SCAN's. The spectrum is of independent electrons on a finer mesh, with the empty bands raised by HSE06's shift. Tauc's line is fitted where α is 100,000 to 400,000 per cm. The index is at 1550 nm, from that spectrum alone. The index leaves out the defects' absorption, below the Tauc gap or under 0.25 eV in r²SCAN. A nearly gapless cell's index can be a fifth from the others'.", "check_against_measurements": {"summary": "Against measurements on chalcogenide films and glasses, this method's mean error, and its root-mean-square error in a change, were: density 3% low and 4% (32 cases, and 1 with no value); Young's modulus 14% low and 20% (32 cases); index 7% high and 11% (18 cases); dielectric constant κ 4% high and 24% (8 cases, and 2 with no value); Tauc gap 22% low and 29% (27 cases). Over amorphous materials of all sorts, they were 1% high and 2% for 50 bond lengths, and 1% high and 13% for 53 coordination numbers. Between like materials the Tauc gap did no better than predicting no change. There were too few cases to judge dielectric constant κ. No formation energy or thermal conductivity was compared.", "properties": {"density": {"bar": "met", "least_change_taken_as_resolved": "10%"}, "Young's modulus": {"bar": "missed, with an error in a change of 20%, against a bar of 13% and 44% for predicting no change", "least_change_taken_as_resolved": "22%"}, "refractive index": {"bar": "missed, with an error in a change of 11%, against a bar of 3.5% and 22% for predicting no change", "least_change_taken_as_resolved": "13%"}, "mean bond length": {"bar": "missed, with an error in a change of 2.7% among films, against a bar of 2% and 22% for predicting no change", "least_change_taken_as_resolved": "4%"}, "mean coordination number": {"bar": "missed, with an error in a change of 13% (15% among films), against a bar of 10% and 69% for predicting no change", "least_change_taken_as_resolved": "17%"}}, "failed": {"Tauc gap, between like materials": "an error in a change of 29%, against a bar of 9% and 24% for predicting no change"}}, "atoms_in_the_cell": {"Ge": 32, "Sb": 38, "Se": 5, "Te": 28}, "density_g_per_cm3": 5.705, "youngs_modulus_gpa": 27.482, "mean_coordination": 3.029, "mean_bond_length_angstrom": 2.721, "formation_energy_ev_per_atom": 0.077, "bulk_modulus_gpa": 24.958, "shear_modulus_gpa": 10.438, "failures": [], "structure_from_the_learned_potential": {"cubic_cell_side_angstrom": 14.67, "positions_angstrom": {"Ge": [[1.053, 13.101, 8.255], [8.946, 0.103, 0.327], [3.711, 3.05, 8.518], [1.794, 13.033, 12.331], [0.821, 12.971, 5.812], [11.287, 0.827, 0.2], [13.617, 12.832, 1.652], [2.086, 9.449, 4.26], [8.464, 13.972, 2.635], [1.008, 6.572, 14.638], [14.3, 4.809, 8.689], [10.053, 4.504, 9.12], [8.217, 3.203, 2.868], [4.173, 1.781, 10.601], [8.788, 13.075, 13.225], [9.259, 10.657, 13.74], [10.438, 2.193, 3.754], [8.055, 7.27, 12.843], [7.488, 6.994, 10.446], [10.517, 7.757, 13.046], [3.646, 0.198, 6.337], [12.579, 13.4, 3.833], [2.514, 12.958, 0.04], [10.325, 14.389, 4.203], [8.522, 6.009, 5.743], [7.633, 8.062, 6.882], [14.178, 7.722, 6.331], [7.149, 5.37, 3.801], [1.048, 5.766, 3.456], [3.082, 7.195, 3.324], [7.739, 11.065, 5.172], [2.689, 9.449, 13.089]], "Sb": [[6.478, 4.603, 9.808], [14.33, 0.499, 4.756], [14.152, 10.332, 0.956], [13.319, 11.504, 5.579], [2.41, 10.467, 0.948], [9.522, 10.004, 6.864], [14.036, 9.32, 3.76], [4.125, 3.305, 1.892], [11.586, 3.493, 5.752], [8.906, 3.817, 0.329], [6.713, 12.843, 6.871], [6.171, 0.094, 9.752], [12.624, 13.845, 10.457], [7.762, 11.123, 9.008], [4.923, 13.988, 0.626], [10.896, 6.655, 4.554], [6.046, 8.684, 8.972], [0.152, 0.809, 9.131], [9.962, 6.517, 1.811], [10.95, 9.036, 0.657], [4.322, 11.203, 6.927], [9.799, 13.321, 10.751], [7.266, 7.375, 2.071], [14.025, 11.856, 11.988], [0.243, 10.819, 9.399], [3.005, 12.092, 4.483], [8.895, 1.105, 9.518], [8.92, 3.577, 6.889], [2.098, 7.027, 10.304], [4.227, 0.701, 3.126], [1.81, 0.977, 11.645], [6.73, 5.627, 14.489], [10.18, 13.898, 6.835], [12.255, 11.732, 8.435], [12.436, 4.234, 14.336], [12.482, 1.001, 6.973], [8.154, 11.35, 2.53], [6.939, 1.046, 3.952]], "Se": [[3.44, 13.412, 8.517], [12.019, 13.229, 14.59], [12.206, 2.041, 2.066], [3.237, 6.912, 0.911], [12.112, 1.998, 12.969]], "Te": [[0.746, 4.007, 13.933], [5.421, 11.362, 2.05], [7.259, 1.729, 13.99], [1.789, 2.135, 6.984], [4.145, 7.381, 12.275], [1.943, 8.758, 6.782], [12.099, 5.953, 12.1], [12.294, 3.316, 9.622], [13.812, 6.695, 1.826], [5.917, 9.141, 5.08], [10.638, 9.93, 11.578], [5.611, 1.979, 7.067], [0.188, 5.2, 5.8], [8.867, 3.504, 11.239], [0.886, 14.557, 1.273], [10.844, 9.434, 4.085], [13.46, 7.325, 8.887], [3.947, 5.68, 8.35], [1.355, 3.363, 2.507], [3.479, 1.758, 14.184], [6.326, 13.135, 12.283], [9.856, 7.092, 9.278], [1.1, 4.453, 10.98], [4.603, 5.176, 4.537], [6.931, 9.527, 13.388], [3.282, 11.175, 11.219], [4.925, 3.756, 12.105], [0.326, 8.254, 12.666]]}}, "structure_relaxed_by_dft": {"cubic_cell_side_angstrom": 14.702, "positions_angstrom": {"Ge": [[1.113, 13.119, 8.274], [8.942, 0.125, 0.214], [3.706, 3.119, 8.553], [1.735, 13.111, 12.302], [0.86, 13.106, 5.813], [11.282, 0.851, 0.232], [13.54, 12.922, 1.69], [2.115, 9.545, 4.181], [8.442, 13.939, 2.504], [1.031, 6.798, 14.644], [14.374, 4.854, 8.684], [10.16, 4.487, 9.245], [8.203, 3.123, 2.911], [4.247, 1.741, 10.587], [8.827, 13.19, 13.059], [9.247, 10.788, 13.733], [10.393, 2.187, 3.796], [8.042, 7.315, 12.971], [7.533, 6.908, 10.556], [10.52, 7.798, 13.264], [3.558, 0.222, 6.283], [12.498, 13.555, 3.889], [2.39, 13.049, 0.024], [10.176, 14.453, 4.188], [8.513, 5.978, 5.816], [7.489, 7.971, 6.945], [14.255, 7.747, 6.233], [7.163, 5.213, 3.913], [1.29, 6.015, 3.424], [3.413, 7.373, 3.331], [7.874, 11.015, 5.259], [2.699, 9.533, 13.063]], "Sb": [[6.661, 4.439, 9.977], [14.262, 0.598, 4.839], [14.085, 10.442, 0.971], [13.367, 11.65, 5.659], [2.315, 10.55, 0.906], [9.424, 9.788, 7.19], [14.04, 9.501, 3.798], [4.288, 3.358, 1.83], [11.608, 3.354, 5.847], [8.851, 3.808, 0.376], [6.806, 12.718, 7.111], [6.313, 0.187, 9.418], [12.64, 13.631, 10.189], [7.613, 10.928, 9.257], [4.827, 14.08, 0.604], [10.857, 6.641, 4.58], [5.92, 8.439, 9.055], [0.151, 0.766, 9.124], [9.918, 6.69, 1.806], [10.865, 9.28, 0.786], [4.302, 11.258, 6.96], [9.787, 13.173, 10.551], [7.122, 7.266, 2.19], [14.046, 11.84, 11.959], [0.485, 10.756, 9.459], [3.017, 12.163, 4.462], [9.127, 0.973, 9.182], [8.982, 3.58, 7.007], [2.361, 7.071, 10.153], [4.164, 0.763, 3.081], [1.802, 0.985, 11.541], [6.666, 5.607, 14.569], [9.976, 13.786, 6.768], [12.483, 11.241, 8.49], [12.476, 4.24, 14.438], [12.358, 0.823, 7.06], [8.097, 11.312, 2.543], [6.907, 0.923, 3.911]], "Se": [[3.488, 13.495, 8.474], [11.902, 13.25, 14.669], [12.209, 1.984, 2.14], [3.247, 7.08, 0.876], [12.292, 1.994, 13.102]], "Te": [[0.8, 4.229, 13.974], [5.347, 11.364, 2.086], [7.188, 1.755, 14.005], [1.764, 2.209, 7.036], [4.191, 7.435, 12.291], [1.905, 8.918, 6.724], [12.012, 5.911, 12.218], [12.446, 3.374, 9.77], [13.951, 6.886, 1.879], [5.932, 9.19, 5.129], [10.721, 9.918, 11.675], [5.609, 1.963, 7.034], [0.142, 5.239, 5.568], [8.972, 3.395, 11.327], [0.697, 14.678, 1.186], [11.02, 9.441, 4.456], [13.373, 7.343, 8.71], [4.1, 5.759, 8.219], [1.508, 3.604, 2.38], [3.336, 1.796, 14.266], [6.436, 13.251, 12.077], [9.931, 7.094, 9.416], [1.273, 4.541, 10.882], [4.724, 4.759, 4.705], [6.906, 9.617, 13.444], [3.376, 11.29, 11.251], [4.94, 3.721, 12.18], [0.337, 8.329, 12.6]]}}, "run_times": ["melt and quench on a learned NEP in LAMMPS, and an anneal on PET-MAD-S 1.6, 6 runs (97 to 103 atoms): 904 to 1,004 s each on 4 vCPUs (AMD EPYC).", "r²SCAN+rVV10 relaxation in VASP, 6 runs (97 to 103 atoms): 517 to 1,790 s each on 16 vCPUs (AMD EPYC, Intel Xeon).", "a step, with no result, 4 runs: 65 to 156 s each on 16 vCPUs (AMD EPYC, Intel Xeon).", "r²SCAN+rVV10 elastic constants in VASP, 6 runs (97 to 103 atoms): 533 to 1,648 s each on 16 vCPUs (AMD EPYC, Intel Xeon).", "HSE06 levels in VASP, 4 runs (97 to 103 atoms): 169 to 218 s each on 16 vCPUs (AMD EPYC, Intel Xeon).", "r²SCAN optical spectrum in VASP, 4 runs (97 to 103 atoms): 488 to 692 s each on 16 vCPUs (AMD EPYC, Intel Xeon)."]}